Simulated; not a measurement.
{"formula": "NaIBr3", "space_group": "P-1", "property": "effective masses", "method": {"name": "r²SCAN+rVV10 without spin–orbit coupling or phonons, as the bare bands' conductivity masses, averaged over each edge's carriers at 300 K", "program": "The DFT code and BoltzTraP2 26.3.1", "known_error": "In our tests against HSE06 with spin–orbit coupling, r²SCAN's mean masses were 8% off for the electrons of 12 semiconductors and 13% off for the holes of nine, which were mostly too light."}, "notes": ["A carrier's mass is the harmonic mean over directions.", "The distance to the next band is the least at one k-point, among the states within 0.1 eV of the edge.", "Spin–orbit coupling on its heavy atoms can change the masses markedly.", "Coordinates of k are in the reciprocal axes of the conventional cell.", "The remaining notes are on the crystal's structure and ground state.", "The gap of a halide in r²SCAN+rVV10 is typically 25 to 35% too narrow, by our tests.", "With spin–orbit coupling a gap in r²SCAN+rVV10 is usually too narrow, so it needn't be nearer the real one than the gap without."], "caution": "Some of these results are doubtful; see the notes after them.", "values": {"electron_mass_mₑ": 2.1, "electron_masses_by_direction_mₑ": {"at 8° from the normal to the ac plane": 0.77, "at 17° from the normal to the bc plane": 12, "at 8° from c": 24}, "electron_density_of_states_mass_mₑ": 7.8, "effective_density_of_conduction_states_at_300_K_per_cm3": 5.5e+20, "conduction_bottom_at": "near k = (0.13, 0, −0.25)", "distance_to_the_next_conduction_band_eV": 0.05, "hole_mass_mₑ": 1.1, "hole_masses_by_direction_mₑ": {"at 16° from the normal to the bc plane": 0.47, "at 19° from the normal to the ac plane": 2.1, "at 18° from c": 12}, "hole_density_of_states_mass_mₑ": 2.3, "effective_density_of_valence_states_at_300_K_per_cm3": 8.6e+19, "valence_top_at": "Γ", "distance_to_the_next_valence_band_eV": 0.17}, "structure": {"cell": {"a": 6.212, "b": 7.993, "c": 7.799, "alpha": 72.32, "beta": 72.22, "gamma": 63.91}, "sites": [["Na", "2i", 0.1955, 0.4232, 0.193], ["I", "2i", 0.229, 0.8902, 0.6809], ["Br", "2i", 0.0961, 0.2676, 0.5875], ["Br", "2i", 0.2928, 0.0376, 0.0946], ["Br", "2i", 0.3514, 0.5056, 0.7932]], "relaxed_in": "r²SCAN+rVV10", "starting_structure": "a calculated one from the Alexandria database"}, "ground_state": {"method": "r²SCAN+rVV10", "program": "dft", "energy_above_hull_meV_per_atom": 36, "magnetic_order": "none"}, "notes_on_the_results": {"notes": ["The conduction band comes within 0.02 eV of its bottom at Γ too.", "A check of the slopes at some points suggests that the interpolation makes the electrons about 10% too heavy.", "The remaining notes are on the crystal's structure and ground state.", "The crystal's relaxation moved far from the starting structure."]}, "run_times": {"this_property": ["r²SCAN+rVV10 single point with band energies, 5 runs (10 atoms, 36 k-points): from 13 s (bands at 271 k-points) to 17 s (bands at 320 k-points) on 16 vCPUs (Intel Xeon), summing to 75 s.", "r²SCAN+rVV10 single point with band energies (10 atoms, 36 k-points, bands at 1 k-point): 15 s on 4 vCPUs (Intel Xeon).", "BoltzTraP2, band interpolation and Boltzmann transport (10 atoms, 5 bands, 632 irreducible k-points): 10 s on 4 vCPUs (AMD EPYC).", "Together these used 22 vCPU-minutes."]}}